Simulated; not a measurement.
{"formula": "BaSrF2", "space_group": "R-3m", "property": "phonon spectrum", "method": {"name": "harmonic phonons by finite displacements in r²SCAN", "program": "The DFT code for the forces and phonopy 4.13 for the interpolation, with our own scripts for the force constants and sums", "known_error": "In our tests on crystals that r²SCAN makes metals without moments, the entropy at 298 K was typically 2% from the measured one and at worst 13% too low (13 crystals), the highest optical frequency at Γ, without any longitudinal shift, typically 4% and at worst 14% (14), and the zone's boundary wasn't tested."}, "notes": ["The force constants are from frozen waves at 8 distinct wavevectors, on a superlattice that is at least 16 Å across.", "The electrons are smeared by 0.15 eV, which weakens any anomaly that comes from the Fermi surface.", "The sums over the modes are given whether or not the crystal survives to each temperature, and leave out anharmonicity, thermal expansion and the electrons' part.", "The k-points can move a metal's low modes far: in our tests a denser mesh raised one by half in one metal, and made a large imaginary one real in another.", "An instability that the Fermi surface causes between the calculated wavevectors could be missed, as could a weak one to a uniform strain.", "The Debye temperature is that of a Debye spectrum with the same mean frequency, and can lie far from the usual one, which rests on the sound waves.", "The dispersion's lines are in the reciprocal axes of the conventional cell, and run from Γ up to the wave that doubles the primitive cell. A point with * is interpolated, which is least sure for the lowest branches, and can make a real mode imaginary.", "Wavevectors q are in the reciprocal axes of the conventional cell."], "caution": "Some of these results are doubtful; see the notes after them.", "structure": {"cell": {"a": 4.45, "c": 19.871}, "sites": [["Ba", "3a", 0, 0, 0], ["Sr", "3b", 0, 0, 0.5], ["F", "6c", 0, 0, 0.3776]], "relaxed_in": "r²SCAN", "starting_structure": "a calculated one from the Alexandria database"}, "values": {"has_imaginary_modes": false, "highest_frequency_cm-1": 282, "optical_frequencies_at_gamma_cm-1": [75, 75, 122, 175, 175, 210, 210, 227, 282], "frequencies_at_zone_boundary_cm-1": {"q = (0, 0, 3/2)": [43, 43, 62, 62, 79, 101, 173, 173, 211, 211, 234, 279], "q = (0, 1/2, 1)": [53, 56, 92, 95, 107, 142, 168, 171, 198, 203, 248, 253], "q = (1/2, 0, 1/2)": [72, 75, 79, 99, 106, 129, 157, 176, 196, 215, 254, 256]}, "dispersion_cm-1": {"(ζ, 0, 0)": {"ζ = 0": [0, 0, 0, 75, 75, 122, 175, 175, 210, 210, 227, 282], "ζ = 3/8*": [57, 59, 87, 96, 105, 127, 166, 176, 198, 210, 240, 268], "ζ = 3/4": [57, 60, 70, 84, 90, 114, 174, 176, 199, 205, 241, 273], "ζ = 9/8*": [32, 47, 65, 74, 74, 112, 173, 177, 206, 209, 235, 278], "ζ = 3/2": [53, 56, 92, 95, 107, 142, 168, 171, 198, 203, 248, 253]}, "(ζ, ζ, 0)": {"ζ = 0": [0, 0, 0, 75, 75, 122, 175, 175, 210, 210, 227, 282], "ζ = 1/6*": [40, 59, 82, 85, 105, 119, 173, 186, 187, 209, 235, 274], "ζ = 1/4": [56, 78, 91, 95, 117, 121, 161, 180, 181, 226, 239, 262], "ζ = 1/3*": [62, 87, 90, 99, 111, 128, 158, 177, 178, 236, 242, 250], "ζ = 1/2": [53, 56, 92, 95, 107, 142, 168, 171, 198, 203, 248, 253]}, "(0, 0, ζ)": {"ζ = 0": [0, 0, 0, 75, 75, 122, 175, 175, 210, 210, 227, 282], "ζ = 3/8*": [13, 13, 25, 74, 74, 121, 174, 174, 210, 210, 228, 282], "ζ = 3/4*": [26, 26, 48, 70, 70, 117, 174, 174, 210, 210, 230, 281], "ζ = 9/8*": [37, 37, 65, 65, 68, 109, 174, 174, 211, 211, 233, 279], "ζ = 3/2": [43, 43, 62, 62, 79, 101, 173, 173, 211, 211, 234, 279]}}, "density_of_states": {"bin_width_cm-1": 20, "percent_of_modes": [0, 2, 8, 11, 15, 8, 6, 1, 14, 8, 8, 5, 8, 5, 0]}, "mean_frequency_cm-1": 147, "mean_frequency_by_element_cm-1": {"Ba": 88, "Sr": 100, "F": 200}, "debye_temperature_of_the_mean_frequency_K": 282, "widest_gap_cm-1": 15, "branch_groups": [{"branches": 6, "range_cm-1": [0, 142], "kinetic_energy_percent": {"Ba": 48, "Sr": 45}}, {"branches": 6, "range_cm-1": [157, 282], "kinetic_energy_percent": {"F": 93}}], "zero_point_energy_meV_per_atom": 27.4, "vibrational_free_energy_meV_per_atom": {"50 K": 27, "100 K": 21, "200 K": -1, "298 K": -35, "600 K": -181, "1000 K": -435}, "vibrational_entropy_J_per_K_mol_atoms": {"50 K": 5.1, "100 K": 14.2, "200 K": 28.2, "298 K": 37.4, "600 K": 54.4, "1000 K": 67.0}, "isochoric_heat_capacity_J_per_K_mol_atoms": {"50 K": 9.1, "100 K": 17.2, "200 K": 22.4, "298 K": 23.7, "600 K": 24.6, "1000 K": 24.8}, "isochoric_specific_heat_at_298_K_J_per_g_K": 0.361, "mean_on_site_force_constant_N_per_m": {"Ba": 73, "Sr": 63, "F": 47}, "rms_displacement_along_one_axis_at_298_K_Å": {"Ba": 0.11, "Sr": 0.12, "F": 0.128}, "rms_displacement_along_one_axis_at_0_K_Å": {"Ba": 0.041, "Sr": 0.048, "F": 0.07}, "rms_displacement_by_axis_at_298_K_Å": {"Ba": {"c": 0.121, "perpendicular to c": 0.104}, "Sr": {"c": 0.103, "perpendicular to c": 0.128}, "F": {"c": 0.118, "perpendicular to c": 0.132}}}, "ground_state": {"method": "r²SCAN", "program": "dft", "energy_above_hull_meV_per_atom": 79, "magnetic_order": "none"}, "notes_on_the_results": {"notes": ["The zone's boundary is listed only where a wave doubles the cell. The softest mode there has 84% of its kinetic energy on Ba and 16% on F, and moves the atoms mostly perpendicular to c. Ba moves furthest.", "It's calculated as a metal, without LO–TO splitting, so if the real crystal has a gap, the top of each band of modes may be too low."]}, "run_times": {"this_property": ["r²SCAN single point (4 atoms, 1,600 k-points): 19 s on 4 vCPUs (AMD EPYC).", "r²SCAN single point, 33 runs: from 13 s (4 atoms, 1,600 k-points) to 2.3 min (16 atoms, 400 k-points) on 16 vCPUs, summing to 27 min.", "phonopy, phonon spectrum and thermal properties from given force constants (4 atoms): 1 s on 4 vCPUs (AMD EPYC).", "phonopy, phonon density of states from given force constants (4 atoms): 1 s on 4 vCPUs (AMD EPYC).", "phonopy, phonon dispersion from given force constants (4 atoms): 1 s on 4 vCPUs (AMD EPYC).", "Together these used 7.3 vCPU-hours."]}}